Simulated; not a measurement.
{"formula": "Sr4SbBr5", "space_group": "Immm", "property": "spin–orbit splittings at the band edges", "method": {"name": "r²SCAN with spin–orbit coupling", "program": "dft", "known_error": "In our tests on 11 semiconductors with no atom heavier than tellurium, r²SCAN's split-off energies were typically 5% under the measured ones (in Carrier and Wei, arXiv:cond-mat/0403409), while its gaps are usually too narrow, and its spin splittings have had only one test against measurement (Sakano et al., arXiv:1205.3005)."}, "notes": ["The bands, and so the gap, were made self-consistent with spin–orbit coupling, with no atom moved.", "The crystal has an inversion, which with time reversal keeps every level twofold, so no band's spins are split.", "The remaining notes are on the crystal's structure and ground state.", "The gap of a halide in r²SCAN+rVV10 is typically 25 to 35% too narrow, by our tests."], "caution": "Some of these results are doubtful; see the notes after them.", "values": {"r²SCAN_gap_without_the_coupling_eV": 1.73, "r²SCAN_gap_with_the_coupling_eV": 1.65, "valence_top_at": "Γ", "conduction_bottom_at": "Γ", "valence_spin_splitting_meV": 0, "valence_spin_splitting_coefficient_α_eV_Å": 0, "conduction_spin_splitting_meV": 0, "conduction_spin_splitting_coefficient_α_eV_Å": 0}, "structure": {"cell": {"a": 4.726, "b": 8.473, "c": 17.831}, "sites": [["Sr", "4g", 0, 0.2478, 0], ["Sr", "4i", 0, 0, 0.3149], ["Sb", "2c", 0.5, 0.5, 0], ["Br", "2b", 0, 0.5, 0.5], ["Br", "8l", 0, 0.2493, 0.1724]], "relaxed_in": "r²SCAN+rVV10", "starting_structure": "a calculated one from the Alexandria database"}, "ground_state": {"method": "r²SCAN+rVV10", "program": "dft", "energy_above_hull_meV_per_atom": 31, "magnetic_order": "none"}, "notes_on_the_results": {"notes": ["Without the coupling, the valence edge at Γ has three levels within 674 meV. With it, the second pair of levels there lies 401 meV lower than the first, and the third 843 meV lower. The closest fit to one threefold level has a split-off energy of 416 meV. That doesn't count as a value, since levels so far apart may be unrelated, and fit by chance.", "Without the coupling, the conduction edge isn't a threefold level that lies clear of the other bands, so it gets no split-off energy.", "The remaining notes are on the crystal's structure and ground state.", "The crystal's relaxation began in space group C2/m with 10 atoms in the primitive cell, and ended within 0.03 Å of the higher symmetry of space group Immm."]}, "run_times": {"this_property": ["r²SCAN single point, 2 runs (10 atoms): 9 s (24 k-points) and 22 s (135 k-points) on 4 vCPUs (Intel Xeon).", "r²SCAN single point with band energies (10 atoms, 24 k-points, bands at 74 k-points): 11 s on 16 vCPUs (Intel Xeon).", "r²SCAN single point with band energies (10 atoms, 24 k-points, bands at 5 k-points): 9 s on 4 vCPUs (Intel Xeon).", "r²SCAN+SOC single point with band energies (10 atoms, 24 k-points, with a search for the band edges over many further k-points): 28 s on 16 vCPUs (Intel Xeon).", "Together these used 13 vCPU-minutes."]}}